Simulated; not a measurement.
{"formula": "SrLaAgSeS2", "space_group": "Cmcm", "property": "orbital make-up of the electronic states", "method": {"name": "r²SCAN+rVV10, with Löwdin's projections of the states", "program": "our DFT code", "known_error": "In our tests on 61 crystals, our DFT code and VASP agreed within 0.05 eV on a centre and 1 point on a share nine times in ten, but another choice of orbitals often changes a share by 10 to 60% of itself, and typically moves a centre by 0.1 eV, or by 0.3 for an early metal's d and 0.7 for a metal's p."}, "notes": ["Our DFT code projects the states on free atoms' orbitals, made orthogonal by Löwdin's method, and our own script averages over energy, so counts and shares are approximate.", "A shell's centre is the mean energy of the middle 80% of its filled states, over all its element's atoms, and its marks are the means around their 10% and 90% points. Its count includes its share of the bonds, so a formally empty shell has one too.", "Energies are from the valence-band top, and states are counted down to −12 eV, or −17 for La 5d, Se 4p and S 3p. A shell may have gaps between its marks, so its centre is a mean and needn't be a level. Weight in a distant band can pull a mark far out, and the centre too.", "The shares of the highest filled and the lowest empty state are means over any states that are degenerate with them. Those within 0.3 eV can differ, since a flatter band nearby can outweigh that state.", "The rest of the states lies in shells that aren't named, such as most elements' outer s, or in no orbital, as between the atoms. Most metals' empty p shells aren't projected on, so their neighbours' counts and shares take in part of that weight.", "The empty d shell of Sr is projected on for the shares, and not for the counts.", "The d shells of Sr and La are wide enough to take in part of the neighbours' states, so their weight in the filled states can be too high.", "The f shell of La is empty in the free atom, so its count is mixed in from other states, and its weight in the filled states depends much on the projection.", "r²SCAN puts the empty f levels of La too low, so their share of the lowest empty states can be too high.", "These states are calculated without spin–orbit coupling, which would split Se 4p.", "The remaining notes are on the crystal's structure and ground state.", "r²SCAN+rVV10 puts Cu's and Ag's filled d levels too high, so such a compound's gap is typically 0.6 to 1.1 eV too narrow, and can close."], "structure": {"cell": {"a": 4.162, "b": 13.539, "c": 11.029}, "sites": [["Ag", "4c", 0, 0.4778, 0.25], ["Sr", "4c", 0, 0.7649, 0.25], ["La", "4a", 0, 0, 0], ["Se", "4c", 0, 0.0979, 0.25], ["S", "8f", 0, 0.3621, 0.0721]], "relaxed_in": "r²SCAN+rVV10", "starting_structure": "a calculated one from the Open Quantum Materials Database"}, "values": {"filled_shells": {"Ag 4d": {"electrons_per_atom": 9.8, "centre_eV": -3.74, "lower_mark_eV": -4.4, "upper_mark_eV": -1.3}, "La 5d": {"electrons_per_atom": 1.9, "centre_eV": null, "lower_mark_eV": null, "upper_mark_eV": -0.9}, "La 4f": {"electrons_per_atom": 0.2, "centre_eV": -1.18, "lower_mark_eV": -4.2, "upper_mark_eV": -0.3}, "Se 4p": {"electrons_per_atom": 5.0, "centre_eV": -2.09, "lower_mark_eV": -4.3, "upper_mark_eV": -0.5}, "S 3p": {"electrons_per_atom": 5.0, "centre_eV": -1.85, "lower_mark_eV": -3.8, "upper_mark_eV": -0.6}}, "shares_within_0.3_eV_of_the_valence_band_top_percent": {"S 3p": 37, "Se 4p": 36, "Ag 4d": 17, "La 4f": 4, "La 5d": 2, "Sr 4d": 2, "the rest": 2}, "shares_within_0.3_eV_of_the_conduction_band_bottom_percent": {"La 5d": 59, "Sr 4d": 23, "S 3p": 6, "La 4f": 3, "Ag 4d": 2, "Se 4p": 1, "the rest": 6}, "shares_of_the_highest_filled_state_percent": {"S 3p": 40, "Se 4p": 35, "Ag 4d": 16, "La 4f": 5, "Sr 4d": 2, "the rest": 2}, "shares_of_the_lowest_empty_state_percent": {"La 5d": 58, "Sr 4d": 25, "S 3p": 5, "Ag 4d": 4, "Se 4p": 2, "the rest": 6}}, "ground_state": {"method": "r²SCAN+rVV10", "program": "our DFT code", "energy_above_hull_meV_per_atom": 67, "magnetic_order": "none"}, "notes_on_the_results": {"notes": ["Part of La 5d lies far down, among the s bands, which pull its lower mark down to −10.9 eV, and can pull its centre too, which comes out at −3.07 eV, so neither is given as a value."]}, "run_times": {"this_property": ["Our DFT code, r²SCAN+rVV10 single point with density of states, 2 runs (12 atoms, 147 k-points, 980-point k-mesh for the density of states): 35 to 37 s each on 16 vCPUs (AMD EPYC).", "Of these, the runs added for the analysis of the shells (methods run: r²SCAN+rVV10) used 9.3 vCPU-minutes.", "Of these, the runs added for the analysis of the band edges (methods run: r²SCAN+rVV10) used 9.9 vCPU-minutes.", "A calculation may also rest on runs that weren't added for it."]}}